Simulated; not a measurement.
{"formula": "RbLiSnS2", "space_group": "C2/m", "property": "Mössbauer parameters", "of": {"nucleus": "119Sn"}, "method": {"name": "r²SCAN+rVV10", "program": "dft", "known_error": "In our tests its isomer shifts missed 27 measured ones by 0.12 mm/s on average, and its splittings were typically a quarter off, and too large for tin(II)."}, "notes": ["The parameters are for atoms at rest. Velocities are for the γ ray of 23.87 keV. The splitting has the sign of eQVzz, for the excited level's tabulated quadrupole moment Q of −132 mb (Stone, IAEA, INDC(NDS)-0833, 2021).", "The isomer shift is against CaSnO₃ or SnO₂, from the density at the nucleus by a straight line that is fitted to the measured shifts of 27 sites. How well it ranks similar crystals hasn't been tested.", "Spin–orbit coupling is left out, which can move the gradients at and beside Sn. In our tests it moved some heavy elements' by next to nothing, and Bi's in Bi₂Se₃ by over half.", "The remaining notes are on the crystal's structure and ground state.", "The gap in r²SCAN+rVV10 is typically 20 to 30% too narrow, by our tests."], "caution": "The crystal's structure or ground state is in some doubt; see the notes after the results.", "structure": {"cell": {"a": 15.264, "b": 3.972, "c": 9.264, "beta": 107.07}, "sites": [["Rb", "4i", 0.1399, 0, 0.2545], ["Li", "4i", 0.2022, 0, 0.9082], ["Sn", "4i", 0.4343, 0, 0.3167], ["S", "4i", 0.1637, 0, 0.6321], ["S", "4i", 0.3653, 0, 1.0339]], "relaxed_in": "r²SCAN+rVV10", "starting_structure": "a calculated one from the Alexandria database"}, "values": {"sites": {"Sn": {"isomer_shift_mm_per_s": 2.76, "quadrupole_splitting_mm_per_s": 1.53, "Vzz_1e21_V_per_m2": -18.2, "asymmetry": 0.26, "Vzz_axis": "at 46° to its shortest bond (to S)"}}}, "ground_state": {"method": "r²SCAN+rVV10", "program": "dft", "energy_above_hull_meV_per_atom": 30, "magnetic_order": "none"}, "notes_on_the_results": {"notes": ["By Löwdin's projections, Sn's valence shell holds 1.65 s and 2.01 p electrons, of which the p orbital along the axis of Vzz holds 0.85 electrons, and the two across it 0.58 each on average. These counts move charge from anions to cations, so they compare only between sites with like neighbours, and to about 0.03 electron. In our tests such counts followed large changes of a gradient, but not always those of about 10%. In a few test crystals an s electron was worth about +3.6 mm/s of shift, and a p electron −0.4.", "The remaining notes are on the crystal's structure and ground state.", "The crystal's relaxation moved far from the starting structure."]}, "run_times": {"this_property": ["r²SCAN+rVV10 single point with electric field gradients (10 atoms, 144 k-points): 5 s on 16 vCPUs (AMD EPYC).", "r²SCAN+rVV10 single point (10 atoms, 144 k-points): 8 s on 16 vCPUs (AMD EPYC).", "Together these used 3.5 vCPU-minutes."]}}